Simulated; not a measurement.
{"formula": "MnTiO3", "space_group": "R-3", "property": "the electronic and static permittivities, Born charges and optical vibrations at Γ", "method": {"name": "the dielectric response, starting from the crystal as relaxed in r²SCAN+D4", "program": "our DFT code", "run_in": "PBEsol+U", "as_run": ["Perturbation theory here doesn't take r²SCAN+D4 with spin, so the crystal was relaxed again in PBEsol+U, with a U of 3.9 eV on Mn. Its cell is then 1.6% larger, and its gap on the k-mesh is 2.59 eV."], "in_general": "Perturbation theory gives the electronic permittivity and Born charges, without dispersion corrections. Where it can't take the ground state's functional, the crystal is relaxed in another. Harmonic vibrations give the ions' part. Against measurements, r²SCAN's electronic permittivity was typically 5% off (HSE06's 2%), at worst 31% high or 66% low, and the top frequency 3%. Across 120 crystals, r²SCAN's static permittivity was typically 4% off below 20, and 21% above. Our DFT code gives the electrons' response and force constants. A repeat uses VASP. Our own scripts take slopes where VASP gives only forces or Berry phases, impose symmetry and sum rules, find the modes, and apply Gonze and Lee's formulas.", "caveats": ["In our tests on other crystals, without a U, PBEsol's electronic permittivity was typically 10% above measurement, and more at narrow gaps."]}, "notes": ["Our DFT code calculated the response to a field and the vibrations at Γ by perturbation theory in PBEsol+U, for the relaxed crystal, in its magnetic order."], "values": {"electronic_permittivity": 5.94, "static_permittivity": 23.2, "refractive_index": 2.437, "birefringence": 0.207, "lowest_optical_vibration_at_Γ_in_cm⁻¹": 160, "highest_vibration_at_Γ_without_the_longitudinal_shift_in_cm⁻¹": 669, "highest_vibration_at_Γ_with_the_longitudinal_shift_in_cm⁻¹": 730}, "structure": {"cell": {"a": 5.107, "c": 14.163}, "sites": [["Mn", "6c", 0, 0, 0.1417], ["Ti", "6c", 0, 0, 0.3532], ["O", "18f", 0.0153, 0.3746, 0.922]], "relaxed_in": "r²SCAN+D4", "starting_structure": "a measured one from the Crystallography Open Database"}, "notes_on_the_results": {"notes": ["Perturbation theory here doesn't take r²SCAN+D4 with spin, so the crystal was relaxed again in PBEsol+U, with a U of 3.9 eV on Mn. Its cell is then 1.6% larger, and its gap on the k-mesh is 2.59 eV. In our tests on other crystals, without a U, PBEsol's electronic permittivity was typically 10% above measurement, and more at narrow gaps.", "Electronic permittivity ε∞, with the ions held: 6.27 in the plane of a and b and 5.28 along c, with a mean of 5.94. Well below the gap and above the vibrations, the mean gives a refractive index of 2.437, and the birefringence is 0.207, with the lower index for a field along c.", "Born charges in e, as means over directions: Mn +2.67, Ti +4.98 (principal values +3.40, +5.76 and +5.76), O −2.55 (principal values −3.84, −2.44 and −1.36).", "Static permittivity, with the ions free and the cell held: 26.1 in the plane of a and b and 17.3 along c, with a mean of 23.2. Of the 17.2 that the ions add to the mean, 6.74 comes from the vibration at 276 cm⁻¹ (kinetic energy 72% O and 23% Ti), 3.01 from that at 215 cm⁻¹ (54% Mn and 42% O) and 2.34 from that at 394 cm⁻¹ (92% O). The lowest vibration that adds 0.1 or more is at 203 cm⁻¹ (57% Mn, 24% Ti and 19% O), and adds 2.02. The polar vibrations' mean frequency, weighted by what each adds and taken over inverse squares, is 274 cm⁻¹.", "Optical vibrations at Γ, without the longitudinal shift, run from 160 to 669 cm⁻¹, and number 27. The lowest one's kinetic energy is 89% Mn, and the highest one's 99% O. With the field that a long polar wave brings, the highest frequency in any direction is 730 cm⁻¹, and that vibration's kinetic energy is 69% O and 29% Ti."]}, "run_times": {"this_calculation": ["Our DFT code, PBEsol+U single point, 2 runs (10 atoms, spin-polarised): 9 s (98 k-points) and 24 s (432 k-points) on 4 vCPUs (AMD EPYC).", "Our DFT code, PBEsol+U relaxation (10 atoms, 98 k-points, spin-polarised, 6 steps): 62 s on 4 vCPUs (Intel Xeon).", "Our DFT code, PBEsol+U single point with band energies (10 atoms, 432 k-points, bands at 92 k-points, spin-polarised): 10 s on 16 vCPUs (AMD EPYC).", "Our DFT code, PBEsol+U single point with band energies, 2 runs (10 atoms, 432 k-points, spin-polarised): 25 s (bands at 37 k-points) and 29 s (bands at 52 k-points) on 4 vCPUs (AMD EPYC).", "Our DFT code, PBEsol+U DFPT Γ-point phonons, permittivity and Born charges with their ground state (10 atoms, 162 k-points, spin-polarised): 2.1 min on 16 vCPUs (AMD EPYC).", "Together these used 47 vCPU-minutes."]}}